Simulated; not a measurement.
{"formula": "CaYO2Cl", "space_group": "C2/m", "property": "spin–orbit splittings at the band edges", "method": {"name": "r²SCAN with spin–orbit coupling", "program": "dft", "known_error": "In our tests on 11 semiconductors with no atom heavier than tellurium, r²SCAN's split-off energies were typically 5% under the measured ones (in Carrier and Wei, arXiv:cond-mat/0403409), while its gaps are usually too narrow, and its spin splittings have had only one test against measurement (Sakano et al., arXiv:1205.3005)."}, "notes": ["The bands, and so the gap, were made self-consistent with spin–orbit coupling, with no atom moved.", "The crystal has an inversion, which with time reversal keeps every level twofold, so no band's spins are split.", "The remaining notes are on the crystal's structure and ground state.", "The gap in r²SCAN is typically 20 to 30% too narrow, by our tests."], "structure": {"cell": {"a": 12.122, "b": 3.969, "c": 7.938, "beta": 98.28}, "sites": [["Ca", "4i", 0.1002, 0, 0.2962], ["Y", "4i", 0.3668, 0, 0.048], ["O", "4i", 0.181, 0, 0.0617], ["O", "4i", 0.4604, 0, 0.8172], ["Cl", "4i", 0.151, 0, 0.6489]], "relaxed_in": "r²SCAN", "starting_structure": "a calculated one from the Open Quantum Materials Database"}, "values": {"r²SCAN_gap_without_the_coupling_eV": 4.68, "r²SCAN_gap_with_the_coupling_eV": 4.68, "valence_top_at": "Γ", "conduction_bottom_at": "Γ", "valence_spin_splitting_meV": 0, "valence_spin_splitting_coefficient_α_eV_Å": 0, "conduction_spin_splitting_meV": 0, "conduction_spin_splitting_coefficient_α_eV_Å": 0}, "ground_state": {"method": "r²SCAN", "program": "dft", "energy_above_hull_meV_per_atom": 29, "magnetic_order": "none"}, "notes_on_the_results": {"notes": ["Without the coupling, neither edge is a threefold level that lies clear of the other bands, so no split-off energy is given."]}, "run_times": {"this_property": ["r²SCAN+SOC single point with band energies (10 atoms, 48 k-points, with a search for the band edges over many further k-points): 11 s on 16 vCPUs (Intel Xeon)."]}}